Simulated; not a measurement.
{"formula": "CaAg3F6", "space_group": "Cmmm", "property": "magnetic ordering temperature, exchange couplings and magnons", "method": {"name": "r²SCAN fit to collinear orders' energies, with a classical Monte Carlo", "program": "The DFT code and UppASD 6.0.2", "known_error": "Our tests had too few crystals with such spins to give its error."}, "notes": ["These values belong to the calculated collinear order, which may well not be the real one, and another order would have others.", "The couplings are from the energies of collinear orders, with the relaxed crystal held. 14 runs were made, in cells of up to 40 atoms. The k-meshes have 32 to 72 points.", "The Curie–Weiss temperature is much rougher than an ordering temperature, and can have the wrong sign where couplings compete.", "With the same couplings, quantum spins S would have mean-field and Curie–Weiss temperatures (S + 1)/S times as large as these classical ones.", "An element's sites are numbered as they come in the structure.", "The remaining notes are on the crystal's structure and ground state.", "r²SCAN can choose the wrong magnetic order, or give one to a crystal that really has none."], "caution": "Some of these results are doubtful; see the notes after them.", "values": {"neel_temperature_K": null}, "structure": {"cell": {"a": 7.28, "b": 11.587, "c": 3.736}, "sites": [["Ag", "2a", 0, 0, 0], ["Ag", "4f", 0.25, 0.25, 0.5], ["Ca", "2b", 0.5, 0, 0], ["F", "4j", 0, 0.3825, 0.5], ["F", "8p", 0.2173, 0.1177, 0]], "relaxed_in": "r²SCAN", "starting_structure": "a calculated one from the Alexandria database"}, "ground_state": {"method": "r²SCAN", "program": "dft", "energy_above_hull_meV_per_atom": 62, "magnetic_order": "antiferromagnetic", "kind_of_order_is_decided_in_this_method": false}, "notes_on_the_results": {"notes": ["The fit is too poor for any of the figures below to be given as a value. Such a misfit comes from couplings of more than two spins, from orbitals that are filled differently in different orders, or from longer couplings than could be fitted.", "They are fitted to E = −Σ J e·e over pairs of unit vectors, so a positive J favours parallel spins. There are 4 couplings, out to 7.5 Å, which take in those of longer bonds. Of the couplings, 3 are too small to tell from none, and taken as none. The fit misses the energies by 0.50 meV per spin, where those energies span 1.2 meV per spin. The spins are Ag1 1.0 μB, by the orders' net moments. Divalent silver is like divalent copper, for which KCuF₃ came out over four times too warm, and it has hardly been tested here.", "The chief couplings in meV, each with the first atom's number of such neighbours: Ag1–Ag1 −0.26 (2 at 7.28 Å).", "All of one atom's couplings add up to: Ag1 −0.52 meV.", "Cooled in UppASD, the model ends in a spiral or canted state, 0.52 meV per spin below this order. In that state the Ag1–Ag1 pairs at 7.28 Å that are parallel in this order have a mean cosine of −1.00. The gain is under twice what the fit misses its own energies by, so it doesn't show which state is really lower.", "In a classical Monte Carlo (UppASD) it is disordered even at a twenty-fifth of the 2.0 K of mean field, so no ordering temperature or magnons are given. Its couplings of over a twentieth of the strongest join the spins only into chains. The Curie–Weiss temperature is −2.0 K for these classical spins.", "The remaining notes are on the crystal's structure and ground state.", "The magnetic order is undecided, since the lowest states are too close to rank with confidence.", "The gap depends on the order: in r²SCAN and on the same k-points, another state, with a net moment of 1.0 μB per formula unit, has a gap that is 0.25 eV narrower.", "Without a U, the gap in r²SCAN of a compound with moments on an open d shell can be several times too narrow."]}, "run_times": {"this_property": ["r²SCAN single point, 4 runs (20 atoms, 60 k-points, spin-polarised): 26 to 32 s each on 4 vCPUs (AMD EPYC), summing to 1.9 min.", "r²SCAN single point, 10 runs (spin-polarised): from 9 s (20 atoms, 72 k-points) to 38 s (40 atoms, 32 k-points) on 16 vCPUs (AMD EPYC), summing to 2.9 min.", "UppASD, classical Heisenberg Monte Carlo temperature scan with the model's ground state (2 spins and 2 couplings per cell, supercells of some thousands of spins): 28 s on 16 vCPUs (AMD EPYC).", "Together these used 62 vCPU-minutes."]}}